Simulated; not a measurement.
{"formula": "WSe2", "space_group": "P6_3/mmc", "property": "a dopant's or impurity's charge states, levels and formation energy", "of": {"defect": "C on W's site"}, "series": ["Guests on W's site in WSe2 (P6_3/mmc)", "C on W's site in different crystals"], "results": {"r²SCAN+rVV10": {"method": {"name": "r²SCAN+rVV10 supercell at one k-point, searched from several starting structures in PBEsol, corrected for its size, and set against HSE06's band edges, with the energies of the states that are stable or nearly so from a larger supercell of 114 atoms at four k-points", "program": "VASP 6.6.1 for the supercells and the alignment of the band edges, and our DFT code for the host's permittivities, gap in HSE06 and competing phases, with our own scripts for the search, the relaxations and the size correction", "known_error": "As it's run here, against 16 measured levels of s and p elements on a site (12 in Si or Ge), this method was 0.09 eV off on average, or 7% of the gap (34% at worst), where guessing mid-gap is 31% off. That passed our mark. It gave no value for 2 more. The tests of the method as it's run here weren't blind: the calculation, and our rules for which values count, were refined after results on those cases had been seen, though nothing was fitted to them. Formation energies were checked only for 8 interstitial 3d metals in Si, and were 0.43 eV (16%) from measured ones on average, and mostly too low.", "formation_energies": "They are VASP's, all raised by 0.06 eV, which is our DFT code's difference from it on single points at a charge of −1, each with its own elements. That is because VASP's PAW files here are lighter."}, "values": {"host_band_gap_in_HSE06_eV": 1.5, "stable_charges": [1, 0, -1, -2], "transition_levels": [{"charges": "+1/0", "above_valence_band_eV": 0.14, "below_conduction_band_eV": 1.37}, {"charges": "0/-1", "above_valence_band_eV": 0.66, "below_conduction_band_eV": 0.84}, {"charges": "-1/-2", "above_valence_band_eV": 0.97, "below_conduction_band_eV": 0.53}], "formation_energy_with_fermi_level_at_valence_band_top_eV": {"+2": 5.39, "+1": 5.16, "0": 5.3, "-1": 5.96, "-2": 6.93, "-3": 8.57, "-4": 10.88}, "formation_energy_with_fermi_level_in_mid_gap_eV": 5.21, "growth_for_these_energies": {"favours_the_defect": "most", "chemical_potentials_from_elements_at_0_K_eV": {"C": 0.0, "W": -1.83}, "in_equilibrium_with": ["elemental C", "elemental Se"]}, "unpaired_electrons": {"+1": 1, "0": null, "-1": 1, "-2": 0}, "capture_of_a_carrier": {"check_of_the_relaxation_energy": {"method": "r²SCAN+rVV10 in VASP, on its own structures, corrected for each cell's size", "in_the_first_supercell_at_one_k_point_eV": 0.07, "in_114_atoms_with_four_k_points_eV": 0.04}, "charge_before": 0, "captures": "electron", "zero_phonon_line_eV": 0.84, "relaxation_energy_eV": 0.07, "mean_phonon_energy_meV": null, "huang_rhys_factor": null, "classical_barrier_to_nonradiative_capture_eV": null, "emission_peak_if_radiative_eV": 0.78, "emission_width_at_300_K_eV": 0.14}}, "bader_charges": {"method": "Bader's partition of r²SCAN+rVV10's density in our DFT code, on VASP's structures and spins, in units of e. They are usually much smaller than formal charges.", "by_the_cell's_charge": {"+1": {"guest": -0.8, "atom_that_it_replaces": 1.18, "nearest_neighbours": [{"element": "W", "count": 1, "mean_charge": 1.27, "in_the_perfect_crystal": 1.18}, {"element": "Se", "count": 3, "mean_charge": -0.07, "in_the_perfect_crystal": -0.59}]}, "0": {"guest": -0.78, "atom_that_it_replaces": 1.18, "nearest_neighbours": [{"element": "W", "count": 1, "mean_charge": 1.26, "in_the_perfect_crystal": 1.18}, {"element": "Se", "count": 3, "mean_charge": -0.1, "in_the_perfect_crystal": -0.59}]}, "−1": {"guest": -0.78, "atom_that_it_replaces": 1.18, "nearest_neighbours": [{"element": "W", "count": 1, "mean_charge": 1.24, "in_the_perfect_crystal": 1.18}, {"element": "Se", "count": 3, "mean_charge": -0.12, "in_the_perfect_crystal": -0.59}]}, "−2": {"guest": -0.77, "atom_that_it_replaces": 1.18, "nearest_neighbours": [{"element": "W", "count": 2, "mean_charge": 1.27, "in_the_perfect_crystal": 1.18}, {"element": "Se", "count": 2, "mean_charge": -0.19, "in_the_perfect_crystal": -0.59}]}}}, "second_code": {"method": "Our DFT code repeated the stable states in r²SCAN+rVV10 as single points on VASP's structures and spins, with its own PAW files and its own energies of the elements. It then searched each for a lower electronic state, with the spin free and the atoms held. The structures, the band edges, any change in a larger supercell and any hydrogen-like estimate are taken from the first calculation, so those aren't checked.", "levels_above_valence_band": {"(+1/0)": {"VASP_eV": 0.14, "dft_eV": 0.14, "difference_as_percent_of_the_gap": 0.5}, "(0/−1)": {"VASP_eV": 0.66, "dft_eV": 0.65, "difference_as_percent_of_the_gap": -0.4}, "(−1/−2)": {"VASP_eV": 0.97, "dft_eV": 0.97, "difference_as_percent_of_the_gap": -0.1}}, "formation_energy_from_the_elements_in_mid_gap": {"VASP_eV": 6.99, "dft_eV": 7.04, "difference_as_percent": 0.8}, "search_by_charge": {"+1": "It found no state more than 0.05 eV lower.", "0": "It found no state more than 0.05 eV lower.", "−1": "It found no state more than 0.05 eV lower.", "−2": "It found no state more than 0.05 eV lower."}}, "g0w0": {"method": "Our DFT code ran G₀W₀ from r²SCAN, without spin–orbit coupling, on the host's own cell, with a k-mesh of 5×5×2, and on the defect's closed shells, with the supercell's 54 sites and one k-point. A closed shell's quasiparticle gives the level with the atoms held, and our own code corrects that for the cell's size, taking its charge as a point. It also adds the change that treating the layers as dielectric slabs makes to r²SCAN+rVV10's level in that cell. VASP's energy of the relaxation that follows is added where an electron leaves, and subtracted where one arrives. A level that takes several electrons at once is the mean of its steps. These levels weren't converged in the cell's size or checked against measurements, and a d or f level can depend strongly on the functional from which G₀W₀ starts.", "host's_gap_eV": 1.48, "levels": {"(+1/0)": {"r²SCAN+rVV10's_level_as_percent_of_HSE06's_gap": 9, "doubt": "Our DFT code warned of this quasiparticle, or it mixes several of r²SCAN's orbitals.", "G₀W₀'s_level_above_its_valence_band_eV": 0.16, "as_percent_of_its_gap": 11, "steps": [{"from_charge": 0, "to_charge": 1, "G₀W₀'s_level_with_the_atoms_held_eV": 0.1, "r²SCAN+rVV10's_relaxation_energy_eV": 0.08, "change_in_a_larger_supercell_eV": -0.02}]}, "(0/−1)": {"r²SCAN+rVV10's_level_as_percent_of_HSE06's_gap": 44, "G₀W₀'s_level_above_its_valence_band_eV": 0.65, "as_percent_of_its_gap": 44, "steps": [{"from_charge": 0, "to_charge": -1, "G₀W₀'s_level_with_the_atoms_held_eV": 0.72, "r²SCAN+rVV10's_relaxation_energy_eV": 0.07, "change_in_a_larger_supercell_eV": -0.01}]}, "(−1/−2)": {"r²SCAN+rVV10's_level_as_percent_of_HSE06's_gap": 65, "G₀W₀'s_level_above_its_valence_band_eV": 1.02, "as_percent_of_its_gap": 69, "steps": [{"from_charge": -2, "to_charge": -1, "G₀W₀'s_level_with_the_atoms_held_eV": 0.91, "r²SCAN+rVV10's_relaxation_energy_eV": 0.09, "further_fall_to_the_orientation_as_found_eV": 0.06, "note": "That relaxation is to the final state as relaxed again from its copy nearest the initial structure. The further fall is probably an artefact of this supercell and its k-point. It enters the level as a relaxation does, since the larger supercell's change counts from the orientation as found.", "change_in_a_larger_supercell_eV": -0.04}]}}}}, "HSE06": {"method": {"name": "HSE06 supercell at one k-point, with the atoms relaxed from where r²SCAN+rVV10 left them after a search in PBEsol, and corrected for its size, with r²SCAN+rVV10's changes of energy in a larger supercell of 114 atoms at four k-points", "program": "Our DFT code, after the semilocal runs in VASP 6.6.1, with our own scripts for the search, the relaxations and the size correction", "known_error": "As it's run here, against 18 measured levels of s and p elements on a site (13 in Si or Ge), this method was 0.08 eV off on average, or 9% of the gap (36% at worst), and mostly too high, where guessing mid-gap is 32% off. That passed our mark. The tests of the method as it's run here weren't blind: the calculation, and our rules for which values count, were refined after results on those cases had been seen, though nothing was fitted to them."}, "values": {"host_band_gap_eV": 1.51, "stable_charges": [1, 0, -1, -2], "transition_levels": [{"charges": "+1/0", "above_valence_band_eV": 0.11, "below_conduction_band_eV": 1.4}, {"charges": "0/-1", "above_valence_band_eV": 0.57, "below_conduction_band_eV": 0.95}, {"charges": "-1/-2", "above_valence_band_eV": 1.02, "below_conduction_band_eV": 0.49}], "capture_of_a_carrier": {"check_of_the_relaxation_energy": {"method": "r²SCAN+rVV10 in VASP, on its own structures, corrected for each cell's size", "in_the_first_supercell_at_one_k_point_eV": 0.07, "in_114_atoms_with_four_k_points_eV": 0.04}, "charge_before": 0, "captures": "electron", "zero_phonon_line_eV": 0.95, "relaxation_energy_eV": 0.07, "mean_phonon_energy_meV": null, "huang_rhys_factor": null, "classical_barrier_to_nonradiative_capture_eV": null, "emission_peak_if_radiative_eV": 0.87, "emission_width_at_300_K_eV": 0.14}}}, "DD-RSH-CAM": {"method": {"name": "DD-RSH-CAM supercell at one k-point, with the atoms relaxed from where r²SCAN+rVV10 left them after a search in PBEsol, and corrected for its size, with r²SCAN+rVV10's changes of energy in a larger supercell of 114 atoms at four k-points", "program": "Our DFT code, after the semilocal runs in VASP 6.6.1, with our own scripts for the search, the relaxations and the size correction", "known_error": "As it's run here, against 16 measured levels of s and p elements on a site (13 in Si or Ge), this method was 0.10 eV off on average, or 10% of the gap (42% at worst), and mostly too high, where guessing mid-gap is 31% off. That passed our mark. It gave no value for 2 more. The tests of the method as it's run here weren't blind: the calculation, and our rules for which values count, were refined after results on those cases had been seen, though nothing was fitted to them."}, "values": {"host_band_gap_eV": 1.51, "stable_charges": [1, 0, -1, -2], "transition_levels": [{"charges": "+1/0", "above_valence_band_eV": 0.12, "below_conduction_band_eV": 1.39}, {"charges": "0/-1", "above_valence_band_eV": 0.6, "below_conduction_band_eV": 0.9}, {"charges": "-1/-2", "above_valence_band_eV": 1.09, "below_conduction_band_eV": 0.42}], "capture_of_a_carrier": {"check_of_the_relaxation_energy": {"method": "r²SCAN+rVV10 in VASP, on its own structures, corrected for each cell's size", "in_the_first_supercell_at_one_k_point_eV": 0.07, "in_114_atoms_with_four_k_points_eV": 0.04}, "charge_before": 0, "captures": "electron", "zero_phonon_line_eV": 0.9, "relaxation_energy_eV": 0.07, "mean_phonon_energy_meV": null, "huang_rhys_factor": null, "classical_barrier_to_nonradiative_capture_eV": null, "emission_peak_if_radiative_eV": 0.84, "emission_width_at_300_K_eV": 0.14}}}}, "agreement": "The functionals r²SCAN+rVV10, HSE06 and DD-RSH-CAM agree that this defect can turn positive (a donor level) or negative (an acceptor level), and that it is stable at a charge of +1, 0, −1 and −2. A level counts here however deep it is, and needn't dope the crystal. Of the levels that can be compared, (−1/−2) differs most: r²SCAN+rVV10, HSE06 and DD-RSH-CAM put it 65%, 68% and 72% of the way up their gaps, and differ by 7% of the gap. These results aren't independent: the hybrids start from r²SCAN+rVV10's structures and spins, or from each other's, and try no other charge, and r²SCAN+rVV10 takes HSE06's band edges.", "formation_energy_from_the_elements_in_mid_gap": {"about": "The guest comes from its element at 0 K, and any atom that it replaces returns to its own, so no compound limits their chemical potentials. The Fermi level is in the middle of HSE06's gap, and each method has its own lowest charge there. The elements have r²SCAN's structures and magnetic orders in each method, but for weak moments and moves worth under 0.05 eV, and any change that r²SCAN found in a larger supercell is added in each. Unless it's noted otherwise, the r²SCAN and rev-vdW-DF2 values are VASP's, shifted by our DFT code's difference from it on single points in r²SCAN. The HSE06 value comes from the same code and supercells as its levels, with no dispersion forces. The rev-vdW-DF2 value comes from single points in VASP on r²SCAN's structures and spins, at each charge within 0.5 eV of the lowest in r²SCAN. HSE06's and rev-vdW-DF2's formation energies haven't been checked against measurements. HSE06's value rests on elemental W, and a hybrid is poorly suited to a metal with partly filled d bands.", "r²SCAN+rVV10": {"program": "VASP, shifted towards our DFT code", "charge": -1, "energy_eV": 7.04}, "HSE06": {"program": "our DFT code", "charge": -1, "energy_eV": 7.28, "by_charge_with_fermi_level_at_valence_band_top_eV": {"+1": 7.35, "0": 7.46, "−1": 8.03, "−2": 9.05}}, "rev-vdW-DF2": {"program": "VASP, shifted towards our DFT code", "charge": -1, "energy_eV": 6.73}, "agreement": {"on_the_sign": "they agree", "spread_eV": 0.55, "spread_as_percent_of_the_mean_size": 8}}, "explaining_quantities": {"about": "These are for the first supercell, and the charges that came out stable, except those whose energy is only an estimate. Each functional relaxes from the last one's structure, and stops once it's predicted to gain under 8 meV more (16 in r²SCAN, after its first step), so distances may be a few hundredths of an Å off its own minimum, or still the last one's. One k-point can split bonds that should be equal, by as much as 6% for a soft centre in a narrow gap, and so a splitting of that size doesn't show a real distortion. A guest's move off its site may be false too. Orbitals are Kohn–Sham ones at the supercell's one k-point, which misses the band edges, and count from that functional's own valence-band top with no correction for the cell's charge, so they aren't transition levels. The nearest atoms needn't all be bonded.", "host_band_edges_on_r²SCAN+rVV10's_structure_with_the_mean_potentials_aligned": {"r²SCAN+rVV10": {"valence_band_top_eV": 0.0, "conduction_band_bottom_eV": 1.12}, "HSE06": {"valence_band_top_eV": -0.2, "conduction_band_bottom_eV": 1.3}}, "host_static_permittivity_in_r²SCAN_principal_values": [6.3, 14.6, 14.6], "r²SCAN+rVV10": {"moments_and_shares": "within VASP's atomic spheres", "nearest_atoms_of_the_replaced_atom_Å": {"Se": [2.52, 2.52, 2.53, 2.53, 2.53, 2.53]}, "by_charge": {"+1": {"nearest_atoms_Å": {"Se": [1.95, 1.98, 2.03, 2.91], "W": [2.23, 2.44]}, "guest_off_its_site_Å": 1.31, "largest_move_of_a_host_atom_Å": 0.69, "the_cell's_moment_μB": 1, "moment_on_the_guest_μB": 0.01, "highest_filled_orbital": {"eV": -0.29, "percent_on_the_guest": 0}, "lowest_empty_orbital": {"eV": 0.01, "percent_on_the_guest": 1}}, "0": {"is_settled": false, "no_atom_moved_in_this_functional": true, "nearest_atoms_Å": {"Se": [1.96, 1.98, 2.01, 2.96], "W": [2.2, 2.56]}, "guest_off_its_site_Å": 1.34, "largest_move_of_a_host_atom_Å": 0.62, "the_cell's_moment_μB": 0, "highest_filled_orbital": {"eV": -0.02, "percent_on_the_guest": 1}, "lowest_empty_orbital": {"eV": 0.41, "percent_on_the_guest": 1}}, "-1": {"nearest_atoms_Å": {"Se": [1.96, 1.99, 2.01, 2.97], "W": [2.21, 2.58]}, "guest_off_its_site_Å": 1.32, "largest_move_of_a_host_atom_Å": 0.58, "the_cell's_moment_μB": 1, "moment_on_the_guest_μB": 0.01, "highest_filled_orbital": {"eV": 0.48, "percent_on_the_guest": 0}, "lowest_empty_orbital": {"eV": 0.86, "percent_on_the_guest": 1}}, "-2": {"nearest_atoms_Å": {"Se": [1.97, 1.98, 2.75, 2.78], "W": [2.14, 2.27]}, "guest_off_its_site_Å": 1.51, "largest_move_of_a_host_atom_Å": 0.3, "the_cell's_moment_μB": 0, "highest_filled_orbital": {"eV": 0.63, "percent_on_the_guest": 2}, "lowest_empty_orbital": {"eV": 1.26, "percent_on_the_guest": 3}}}}, "HSE06": {"moments_and_shares": "Hirshfeld's and Voronoi's, in our DFT code", "nearest_atoms_of_the_replaced_atom_Å": {"Se": [2.52, 2.52, 2.52, 2.52, 2.52, 2.52]}, "by_charge": {"+1": {"nearest_atoms_Å": {"Se": [1.94, 1.97, 1.99, 2.93], "W": [2.22, 2.49]}, "guest_off_its_site_Å": 1.31, "largest_move_of_a_host_atom_Å": 0.69, "the_cell's_moment_μB": 1, "moment_on_the_guest_μB": 0.01, "highest_filled_orbital": {"eV": -0.35, "percent_on_the_guest": 0}, "lowest_empty_orbital": {"eV": 0.32, "percent_on_the_guest": 2}}, "0": {"nearest_atoms_Å": {"Se": [1.94, 1.97, 2.0, 2.96], "W": [2.2, 2.56]}, "guest_off_its_site_Å": 1.34, "largest_move_of_a_host_atom_Å": 0.62, "the_cell's_moment_μB": 0, "highest_filled_orbital": {"eV": -0.08, "percent_on_the_guest": 2}, "lowest_empty_orbital": {"eV": 0.73, "percent_on_the_guest": 1}}, "-1": {"nearest_atoms_Å": {"Se": [1.94, 1.98, 2.0, 2.97], "W": [2.2, 2.58]}, "guest_off_its_site_Å": 1.32, "largest_move_of_a_host_atom_Å": 0.58, "the_cell's_moment_μB": 1, "moment_on_the_guest_μB": 0.01, "highest_filled_orbital": {"eV": 0.4, "percent_on_the_guest": 1}, "lowest_empty_orbital": {"eV": 1.25, "percent_on_the_guest": 2}}, "-2": {"nearest_atoms_Å": {"Se": [1.96, 1.96, 2.76, 2.78], "W": [2.13, 2.27]}, "guest_off_its_site_Å": 1.52, "largest_move_of_a_host_atom_Å": 0.3, "the_cell's_moment_μB": 0, "highest_filled_orbital": {"eV": 0.62, "percent_on_the_guest": 2}, "lowest_empty_orbital": {"eV": 1.68, "percent_on_the_guest": 3}}}}, "DD-RSH-CAM": {"moments_and_shares": "Hirshfeld's and Voronoi's, in our DFT code", "nearest_atoms_of_the_replaced_atom_Å": {"Se": [2.52, 2.52, 2.52, 2.52, 2.52, 2.52]}, "by_charge": {"+1": {"nearest_atoms_Å": {"Se": [1.94, 1.97, 2.01, 2.91], "W": [2.23, 2.45]}, "guest_off_its_site_Å": 1.31, "largest_move_of_a_host_atom_Å": 0.69, "the_cell's_moment_μB": 1, "moment_on_the_guest_μB": 0.01, "highest_filled_orbital": {"eV": -0.33, "percent_on_the_guest": 0}, "lowest_empty_orbital": {"eV": 0.36, "percent_on_the_guest": 2}}, "0": {"nearest_atoms_Å": {"Se": [1.95, 1.97, 2.0, 2.97], "W": [2.2, 2.56]}, "guest_off_its_site_Å": 1.34, "largest_move_of_a_host_atom_Å": 0.62, "the_cell's_moment_μB": 0, "highest_filled_orbital": {"eV": -0.05, "percent_on_the_guest": 2}, "lowest_empty_orbital": {"eV": 0.77, "percent_on_the_guest": 1}}, "-1": {"nearest_atoms_Å": {"Se": [1.95, 1.98, 2.0, 2.97], "W": [2.2, 2.59]}, "guest_off_its_site_Å": 1.32, "largest_move_of_a_host_atom_Å": 0.58, "the_cell's_moment_μB": 1, "moment_on_the_guest_μB": 0.01, "highest_filled_orbital": {"eV": 0.41, "percent_on_the_guest": 1}, "lowest_empty_orbital": {"eV": 1.26, "percent_on_the_guest": 1}}, "-2": {"nearest_atoms_Å": {"Se": [1.96, 1.97, 2.75, 2.78], "W": [2.13, 2.27]}, "guest_off_its_site_Å": 1.52, "largest_move_of_a_host_atom_Å": 0.3, "the_cell's_moment_μB": 0, "highest_filled_orbital": {"eV": 0.63, "percent_on_the_guest": 2}, "lowest_empty_orbital": {"eV": 1.66, "percent_on_the_guest": 4}}}}}, "structure": {"host": {"relaxed_in": "r²SCAN+rVV10", "relaxed_by": "our DFT code", "cell": {"a": 3.3, "c": 13.151}, "sites": [["W", "2c", "1/3", "2/3", 0.25], ["Se", "4f", "1/3", "2/3", 0.6234]], "starting_structure": "a measured one from the Crystallography Open Database"}, "defect_in_r²SCAN+rVV10": {"supercell_vectors_Å": [[9.9, 0.0, 0.0], [4.95, 8.574, 0.0], [0.0, 0.0, 13.151]], "the_16_nearest_atoms_from_the_guest_by_charge_Å": {"+1": [["Se", -0.99, 0.57, -1.58], ["Se", 1.62, 0.43, 1.06], ["Se", -1.44, 0.23, 1.41], ["W", -1.43, -1.68, -0.28], ["W", 1.76, -1.64, -0.39], ["Se", 1.96, 0.2, -2.15], ["Se", 0.18, -2.69, 1.37], ["Se", 0.15, -2.61, -2.04], ["W", -3.08, 1.28, -0.28], ["Se", 0.12, 3.23, 1.28], ["W", 3.5, 1.18, -0.48], ["Se", 0.15, 3.27, -2.03], ["Se", -3.14, -2.59, 1.33], ["Se", 3.43, -2.47, 1.31], ["Se", -3.07, -2.49, -2.03], ["W", -1.5, 4.17, -0.31]], "0, not settled": [["Se", 0.98, 0.54, -1.6], ["Se", -1.66, 0.39, 1.02], ["Se", 1.44, 0.25, 1.39], ["W", 1.41, -1.66, -0.29], ["W", -1.89, -1.66, -0.44], ["Se", -1.99, 0.19, -2.18], ["Se", -0.26, -2.66, 1.31], ["W", 3.03, 1.3, -0.3], ["Se", -0.2, -2.6, -2.04], ["Se", -0.23, 3.18, 1.21], ["W", -3.52, 1.22, -0.5], ["Se", -0.23, 3.25, -2.06], ["Se", 3.1, -2.58, 1.32], ["W", 1.41, 4.16, -0.37], ["Se", 3.01, -2.49, -2.05], ["Se", -3.51, -2.5, 1.3]], "-1": [["Se", 1.01, 0.51, -1.59], ["Se", -1.67, 0.4, 1.0], ["Se", 1.42, 0.26, 1.4], ["W", 1.42, -1.67, -0.26], ["W", -1.92, -1.67, -0.42], ["Se", -2.02, 0.18, -2.17], ["Se", -0.28, -2.66, 1.34], ["Se", -0.21, -2.61, -2.01], ["W", 3.05, 1.25, -0.28], ["Se", -0.25, 3.18, 1.28], ["W", -3.57, 1.19, -0.46], ["Se", -0.26, 3.22, -2.02], ["Se", 3.08, -2.6, 1.35], ["W", 1.4, 4.13, -0.34], ["Se", 3.0, -2.51, -2.02], ["Se", -3.53, -2.53, 1.32]], "-2": [["Se", -1.14, 0.59, 1.49], ["Se", -1.16, 0.58, -1.49], ["W", -1.56, -1.46, 0.01], ["W", 1.89, -1.26, 0.01], ["Se", 2.09, 0.57, -1.7], ["Se", 2.1, 0.55, 1.74], ["Se", 0.23, -2.36, -1.64], ["Se", 0.23, -2.36, 1.66], ["W", -2.97, 1.53, 0.01], ["Se", 0.22, 3.42, -1.62], ["Se", 0.22, 3.42, 1.64], ["W", 3.65, 1.35, 0.01], ["Se", -3.08, -2.34, -1.74], ["Se", -3.08, -2.34, 1.76], ["W", 0.23, -4.27, 0.01], ["Se", 3.52, -2.29, -1.62]]}}}, "notes": {"on all the methods": ["Charges from +2 to −4 were calculated, in a supercell of 54 atoms whose images lie 9.9 Å apart. There, at one mean-value k-point, away from Γ, VASP relaxed 111 defect structures with PBEsol, and then, with r²SCAN+rVV10, the best at each charge that the defect held. A relaxation stops, often at its first step in the second functional, once it is predicted to gain under 4 meV more in the first or 8 meV in the second (16 after its first step), and that gain is counted. One that runs out of steps may have up to 50 meV left. The size correction (after Kumagai and Oba) uses a static permittivity of 6.4 to 14.6 by axis. That correction takes the crystal as uniform, and served for the search's comparisons of sites, structures and spins in PBEsol and r²SCAN+rVV10, and for relaxation energies. For the formation energies and levels it was then replaced, in each functional and supercell, by a like correction for a Gaussian charge in a stack of dielectric slabs, one for each layer, with 0.7 Å of vacuum between them and the same overall permittivities. That includes a dipole across the nearest gap between layers, whose size was matched to the far atoms' potentials. None of the tests against measurements used the slabs. Of the structures in PBEsol, 60 began from random distortions, at charges of +1, 0, −1, −2 and −3. Where PBEsol left other forms near the best there, the lowest few were relaxed in r²SCAN+rVV10 too. Last, eight in PBEsol began from the best structure of a nearby charge, which led to a lower state at a charge of +2. That stage, with its finds carried to nearby charges, lowered the first supercell's own state by 0.51 eV at +2, 0.28 eV at 0 and 0.07 eV at −1. Since the first supercell's size can decide between close structures, one more of them, at a charge of +1, was relaxed in r²SCAN+rVV10 in a larger one too. No clearly lower state came of that.", "An electron that might trap itself beside it wasn't sought.", "Only the nearest neighbours are listed, so longer bonds may be left out.", "Every value leaves out spin–orbit coupling, which in r²SCAN+rVV10 narrows the host's gap by 0.08 eV (7%).", "The host was relaxed with its symmetry kept. On a coarser k-mesh that both codes took, VASP's gap with the supercell's PAW files differs from our DFT code's in HSE06 by +0.019 eV (+1.3%), and in DD-RSH-CAM by +0.040 eV (+2.7%).", "DD-RSH-CAM's share of exact exchange comes from the electronic permittivity in r²SCAN, and wasn't made self-consistent. Fitted to the screening in the random-phase approximation on r²SCAN's bands, its inverse range is 1.36 Å⁻¹.", "The search can still miss a lower structure. In 91 settled defects of a random sample, twelve further random starting structures at each charge that they held lowered the least energy at some Fermi level by over 0.1 eV in 11, in r²SCAN's first supercell. The median of those falls was 0.4 eV (17% of the gap), and the largest 1.9 eV. Counting unstable charges too, 27 of 424 states fell by over 0.1 eV. This record's values include no such further random structures.", "At a charge of 0 and −1, the search's last stage replaced its earlier state, for a gain of under 0.5 eV. That earlier state could still be the lower in a larger supercell or a hybrid.", "To scale any error here, 0.1 eV is 6.7% of this crystal's gap in HSE06. The tests and other runs of ours that the methods' notes cite mostly used earlier builds of the programs."], "on r²SCAN+rVV10": ["Aligned by the mean electrostatic potential, HSE06's valence-band top lies 0.20 eV below r²SCAN+rVV10's, and its conduction-band bottom 0.18 eV above r²SCAN+rVV10's, whose gap is 1.12 eV with the supercell's settings. Unless it is said below, a deep level stays put while those edges move, so its depth changes by that edge's shift.", "With r²SCAN+rVV10, VASP also relaxed the states that are stable or nearly so in a larger supercell, of 114 atoms whose images lie 14.4 Å apart, and corrected them likewise. That changed their energies by +0.09 eV at +1, +0.07 eV at 0, +0.07 eV at −1, +0.03 eV at −2 and −0.03 eV at −3. In that cell they and the perfect crystal were last relaxed with four k-points in place of one, which by itself changed their energies by up to 0.03 eV. One more state was run in that cell, but at a charge of +2, a filled level lies too near an empty one there to be sure that it holds its electrons, so its energy is less sure. The results include those changes, while the structures and the relaxation that follows a capture are the first cell's. Any other charge takes the change of the nearest one that was repeated. Counting from the valence-band top, the first cell alone gave (+1/0) at 0.16 eV; (0/−1) at 0.67 eV; (−1/−2) at 1.01 eV.", "Where one more hole or electron leaves the structure and the other spins much as they were, the number of such carriers that are taken to move with their band edge grows by at most one, and beyond the stable charges it doesn't fall. ", "At a charge of 0, it has 3 Se at 1.96 to 2.01 Å and 1 W at 2.20 Å, where W had 6 Se at 2.53 Å (of which 3 Se are now 2.96 to 3.85 Å away), and lies 1.3 Å off the site. At a charge of −1, with one unpaired electron and 61% of the atoms' spin on two W, it has 3 Se at 1.96 to 2.01 Å and 1 W at 2.21 Å, where W had 6 Se at 2.53 Å (of which 3 Se are now 2.97 to 3.81 Å away), and lies 1.3 Å off the site. At a charge of +1, with one unpaired electron and 58% of the atoms' spin on two W, it has 3 Se at 1.95 to 2.03 Å and 1 W at 2.23 Å, where W had 6 Se at 2.53 Å (of which 3 Se are now 2.91 to 3.86 Å away), and lies 1.3 Å off the site. At a charge of −2, it has 2 Se at 1.97 Å and 2 W at 2.14 to 2.27 Å, where W had 6 Se at 2.53 Å (of which 4 Se are now 2.75 to 3.80 Å away), and lies 1.5 Å off the site.", "At a charge of 0 the defect can capture an electron from the conduction-band bottom, which frees 0.84 eV. The atoms then move, by 1.5 amu^½ Å in mass-weighted distance, and give 0.07 eV to phonons, so the emission peaks at 0.78 eV. They relax too little within the cell for the phonons' energy to be told from noise, but by a classical estimate the band is 0.14 eV wide at half its height at 300 K. As it came, that energy is 23 meV, for a Huang–Rhys factor of 2.9, which is only for information. The two states' parabolas cross 2.3 eV up, which is the classical barrier to capture without light. Any error in HSE06's gap passes into these energies. With so little relaxation the barrier can't be told from noise either. In our tests of an earlier version of this method in GaN, emission peaks were 0.15 to 0.9 eV too low, or 4 to 26% of its gap.", "Each layer's mean position in its plane was held, since in a supercell one defect can make whole layers slide, as it couldn't in a large crystal. The spin isn't settled, since in the first supercell, with two unpaired electrons the charge of 0 lies only about 0.09 eV higher than with none.", "At a charge of +2 and −4, where it isn't stable, the last carriers may be the band's own, which only so small a cell holds near the defect. The size correction reaches 2.1 eV in the first supercell, so the energy at a charge of −4 is less sure. The level (+1/0) lies inside r²SCAN's own valence band, and would leave the gap if it moved with that edge to HSE06's.", "The chemical potentials rest on energies at 0 K in r²SCAN+rVV10, by our DFT code, of the elements, the host and any competing phases, each relaxed within its symmetry and searched for lower magnetic states in small cells. Those phases were picked from lists of known and predicted crystals by earlier calculations and learned potentials' estimates, so one may have been missed. Unmeasured cells that seem to be only the host with a little of the guest weren't counted."], "on HSE06": ["Our DFT code then relaxed the perfect cell and nine of the defect's structures in HSE06, on the same lattice but without dispersion forces. The perfect cell's atoms moved by up to 0.01 Å, which gained 0.03 eV, and the defect's structures were given the same moves beforehand. The valence-band top and the gap of 1.51 eV are HSE06's by our DFT code for the crystal's own cell, whose atoms were relaxed likewise, but on a k-mesh and with its symmetry kept. That widened the gap by 0.01 eV.", "At each structure's end our DFT code searched for a lower electronic state, with the net spin free. The atoms were held in that search, so it can miss a state that is lower only once they have moved. At a charge of −4 the state that counts is that search's, with opposed moments and no net spin, and lies 0.14 eV below the state with no net spin from which the search began, which is part of its gain on relaxing.", "With r²SCAN+rVV10, VASP also relaxed the states that are stable or nearly so in a larger supercell, of 114 atoms whose images lie 14.4 Å apart, and corrected them likewise. That changed their energies by +0.09 eV at +1, +0.07 eV at 0, +0.07 eV at −1, +0.03 eV at −2 and −0.03 eV at −3. In that cell they and the perfect crystal were last relaxed with four k-points in place of one, which by itself changed their energies by up to 0.03 eV. One more state was run in that cell, but at a charge of +2, a filled level lies too near an empty one there to be sure that it holds its electrons, so its energy is less sure. HSE06 wasn't run in that cell, and its energies at those charges are given the same changes. Any other charge takes the change of the nearest one that was repeated.", "As the Fermi level rises through the gap, the defect's charge goes from +1 to 0, then −1, then −2. (+1/0) lies 0.11 eV above the valence-band top and 1.40 eV below the conduction-band bottom. (0/−1) lies 0.57 eV above the valence-band top and 0.95 eV below the conduction-band bottom. (−1/−2) lies 1.02 eV above the valence-band top and 0.49 eV below the conduction-band bottom.", "Counting from the valence-band top, the study from r²SCAN+rVV10's energies, in HSE06's gap of 1.50 eV on r²SCAN's structure, has (+1/0) at 0.14 eV; (0/−1) at 0.66 eV; (−1/−2) at 0.97 eV.", "At a charge of 0, it has 3 Se at 1.94 to 2.00 Å and 1 W at 2.20 Å, where W had 6 Se at 2.52 Å (of which 3 Se are now 2.96 to 3.85 Å away), and lies 1.3 Å off the site. At a charge of +1, with one unpaired electron and 57% of the atoms' spin on two W, it has 3 Se at 1.94 to 1.99 Å and 1 W at 2.22 Å, where W had 6 Se at 2.52 Å (of which 3 Se are now 2.93 to 3.86 Å away), and lies 1.3 Å off the site. At a charge of −1, with one unpaired electron and 39% of the atoms' spin on one W, it has 3 Se at 1.94 to 2.00 Å and 1 W at 2.20 Å, where W had 6 Se at 2.52 Å (of which 3 Se are now 2.97 to 3.79 Å away), and lies 1.3 Å off the site. At a charge of −2, it has 2 Se at 1.96 Å and 2 W at 2.13 to 2.27 Å, where W had 6 Se at 2.52 Å (of which 4 Se are now 2.76 to 3.81 Å away), and lies 1.5 Å off the site.", "The defect's own relaxation in HSE06 gained 0.02 eV at +2, 0.04 eV at +1, 0.02 eV at 0, 0.02 eV at −1, 0.02 eV at −2, 0.02 eV at −3 and 0.15 eV at −4.", "At a charge of 0 the defect can capture an electron from the conduction-band bottom, which frees 0.95 eV. The atoms then move, by 1.6 amu^½ Å in mass-weighted distance, and give 0.07 eV to phonons, so the emission peaks at 0.87 eV. They relax too little within the cell for the phonons' energy to be told from noise, but by a classical estimate the band is 0.14 eV wide at half its height at 300 K. As it came, that energy is 26 meV, for a Huang–Rhys factor of 2.7, which is only for information. The two states' parabolas cross 2.7 eV up, which is the classical barrier to capture without light. Any error in HSE06's gap passes into these energies. With so little relaxation the barrier can't be told from noise either. This hybrid's light, as it's calculated here, wasn't checked against measurement.", "Each layer's mean position in its plane was held, since in a supercell one defect can make whole layers slide, as it couldn't in a large crystal.", "The level (+1/0) lies so near the valence-band top that the charge +1 may not be stable."], "on DD-RSH-CAM": ["Our DFT code then relaxed the perfect cell and nine of the defect's structures in DD-RSH-CAM, on the same lattice but without dispersion forces. The perfect cell's atoms moved by up to 0.01 Å, which gained 0.02 eV, and the defect's structures were given the same moves beforehand. The valence-band top and the gap of 1.51 eV are DD-RSH-CAM's by our DFT code for the crystal's own cell, whose atoms were relaxed likewise, but on a k-mesh and with its symmetry kept. That widened the gap by 0.01 eV. DD-RSH-CAM's share of exact exchange falls from 100% at short range to 8% at long range, which is the inverse of the crystal's electronic permittivity, and is half way between at 0.4 Å. Where a band edge is made of d levels whose shell isn't full, DD-RSH-CAM's gap can be far too wide: by 1 to 3 eV in the monoxides from MnO to NiO (Liu et al., 2020, J. Phys.: Condens. Matter 32, 015502). In our tests it is 0.7 eV too wide in TiO₂, whose shell is empty, and in LiCoO₂, whose cobalt has no moment, it is 6.5 eV where HSE06 gives 4.2.", "At each structure's end our DFT code searched for a lower electronic state, with the net spin free. The atoms were held in that search, so it can miss a state that is lower only once they have moved. For the states that count it found none more than 0.03 eV lower.", "With r²SCAN+rVV10, VASP also relaxed the states that are stable or nearly so in a larger supercell, of 114 atoms whose images lie 14.4 Å apart, and corrected them likewise. That changed their energies by +0.09 eV at +1, +0.07 eV at 0, +0.07 eV at −1, +0.03 eV at −2 and −0.03 eV at −3. In that cell they and the perfect crystal were last relaxed with four k-points in place of one, which by itself changed their energies by up to 0.03 eV. One more state was run in that cell, but at a charge of +2, a filled level lies too near an empty one there to be sure that it holds its electrons, so its energy is less sure. DD-RSH-CAM wasn't run in that cell, and its energies at those charges are given the same changes. Any other charge takes the change of the nearest one that was repeated.", "As the Fermi level rises through the gap, the defect's charge goes from +1 to 0, then −1, then −2. (+1/0) lies 0.12 eV above the valence-band top and 1.39 eV below the conduction-band bottom. (0/−1) lies 0.60 eV above the valence-band top and 0.90 eV below the conduction-band bottom. (−1/−2) lies 1.09 eV above the valence-band top and 0.42 eV below the conduction-band bottom.", "Counting from the valence-band top, the study from r²SCAN+rVV10's energies, in HSE06's gap of 1.5 eV, has (+1/0) at 0.14 eV; (0/−1) at 0.66 eV; (−1/−2) at 0.97 eV. That puts (+1/0) 1.37 eV, (0/−1) 0.84 eV and (−1/−2) 0.53 eV below HSE06's conduction-band bottom.", "At a charge of 0, it has 3 Se at 1.95 to 2.00 Å and 1 W at 2.20 Å, where W had 6 Se at 2.52 Å (of which 3 Se are now 2.97 to 3.85 Å away), and lies 1.3 Å off the site. At a charge of +1, with one unpaired electron and 53% of the atoms' spin on two W, it has 3 Se at 1.94 to 2.01 Å and 1 W at 2.23 Å, where W had 6 Se at 2.52 Å (of which 3 Se are now 2.91 to 3.85 Å away), and lies 1.3 Å off the site. At a charge of −1, with one unpaired electron and 54% of the atoms' spin on two W, it has 3 Se at 1.95 to 2.00 Å and 1 W at 2.20 Å, where W had 6 Se at 2.52 Å (of which 3 Se are now 2.97 to 3.80 Å away), and lies 1.3 Å off the site. At a charge of −2, it has 2 Se at 1.96 Å and 2 W at 2.13 to 2.27 Å, where W had 6 Se at 2.52 Å (of which 4 Se are now 2.75 to 3.81 Å away), and lies 1.5 Å off the site.", "The defect's own relaxation in DD-RSH-CAM gained 0.01 eV at +2, 0.02 eV at +1, 0.01 eV at 0, 0.01 eV at −1, 0.01 eV at −2, 0.01 eV at −3 and 0.01 eV at −4.", "At a charge of 0 the defect can capture an electron from the conduction-band bottom, which frees 0.90 eV. The atoms then move, by 1.6 amu^½ Å in mass-weighted distance, and give 0.07 eV to phonons, so the emission peaks at 0.84 eV. They relax too little within the cell for the phonons' energy to be told from noise, but by a classical estimate the band is 0.14 eV wide at half its height at 300 K. As it came, that energy is 25 meV, for a Huang–Rhys factor of 2.7, which is only for information. The two states' parabolas cross 2.6 eV up, which is the classical barrier to capture without light. Any error in DD-RSH-CAM's gap passes into these energies. With so little relaxation the barrier can't be told from noise either. This hybrid's light, as it's calculated here, wasn't checked against measurement.", "Each layer's mean position in its plane was held, since in a supercell one defect can make whole layers slide, as it couldn't in a large crystal."]}, "run_times": ["HSE06 single point, with a search for lower states, in our DFT code, 2 runs (54 atoms): 467 to 1,385 s each on 8 vCPUs (AMD EPYC, Intel Xeon).", "HSE06 relaxation, with a search for lower states, in our DFT code, 10 runs (54 atoms): 253 to 8,040 s each on 8 vCPUs (AMD EPYC, Intel Xeon).", "HSE06 band edges of the host in our DFT code, 2 runs (6 atoms): 6 to 14 s each on 16 vCPUs (Intel Xeon).", "HSE06 relaxation of the host's own cell in our DFT code (6 atoms): 26 s on 8 vCPUs (Intel Xeon).", "DD-RSH-CAM single point, with a search for lower states, in our DFT code, 2 runs (54 atoms): 519 to 689 s each on 8 vCPUs (AMD EPYC).", "DD-RSH-CAM relaxation, with a search for lower states, in our DFT code, 10 runs (54 atoms): 549 to 5,964 s each on 8 vCPUs (AMD EPYC, Intel Xeon).", "DD-RSH-CAM band edges of the host in our DFT code, 2 runs (6 atoms): 10 to 19 s each on 16 vCPUs (Intel Xeon).", "DD-RSH-CAM relaxation of the host's own cell in our DFT code (6 atoms): 17 s on 8 vCPUs (Intel Xeon).", "HSE06 single point of a reference in our DFT code, 2 runs (1 to 4 atoms): 16 s each on 8 vCPUs (AMD EPYC).", "r²SCAN+rVV10 single point, with a search for lower states, in our DFT code, 5 runs (54 atoms): 98 to 376 s each on 8 vCPUs (AMD EPYC, Intel Xeon).", "r²SCAN+rVV10 single point of a reference in our DFT code, 2 runs (1 to 4 atoms): 3 to 10 s each on 8 vCPUs (AMD EPYC, Intel Xeon).", "G₀W₀ of the host in our DFT code (6 atoms): 12 s on 16 vCPUs (AMD EPYC).", "G₀W₀ of a doped supercell in our DFT code, 2 runs (54 atoms): 78 to 85 s each on 16 vCPUs (AMD EPYC)."]}